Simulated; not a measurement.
{"formula": "BaInGaF6", "space_group": "P3m1", "property": "point defect", "of": {"defect": "K on Ba's site"}, "method": {"name": "r²SCAN supercell at one k-point, searched from several starting structures in PBEsol, corrected for its size, and set against HSE06's band edges", "program": "VASP 6.6.1, with our DFT code for the band edges and the permittivity, and pydefect 0.10.1 for the correction", "known_error": "Twenty-four acceptors' levels were 0.26 eV from measured ones on average, and mostly too deep; formation energies were 0.5 eV off for Schottky and Frenkel pairs, nearly all in halides, and a like calculation of neutral oxygen vacancies was 0.8 eV off."}, "notes": ["Charges from +1 to −1 were calculated, in a supercell of 54 atoms whose images lie 9.9 Å apart. There, at one mean-value k-point, away from Γ, VASP relaxed nine defect structures with PBEsol, and then, with r²SCAN, the best at each charge that the defect held. A relaxation stops, often at its first step in the second functional, once it is predicted to gain under 4 meV more in the first or 8 meV in the second, and that gain is counted. One that runs out of steps may have up to 50 meV left. The size correction (after Kumagai and Oba) uses a static permittivity of 19 to 29 by axis.", "Only the nearest neighbours are listed, so longer bonds may be left out.", "The remaining notes are on the crystal's structure and ground state.", "The gap of a halide in r²SCAN is typically 25 to 35% too narrow, by our tests."], "caution": "Some of these results are doubtful; see the notes after them.", "structure": {"cell": {"a": 5.736, "c": 4.709}, "sites": [["Ba", "1a", 0, 0, 0], ["In", "1b", "1/3", "2/3", 0.4682], ["Ga", "1c", "2/3", "1/3", 0.6732], ["F", "3d", 0.5093, 0.4907, 0.9032], ["F", "3d", 0.8302, 0.1698, 0.4653]], "relaxed_in": "r²SCAN", "starting_structure": "a calculated one from the Alexandria database"}, "values": {"stable_charges": null, "transition_levels": null, "formation_energy_with_fermi_level_at_valence_band_top_eV": null, "formation_energy_with_fermi_level_in_mid_gap_eV": null}, "ground_state": {"method": "r²SCAN", "program": "our DFT code", "energy_above_hull_meV_per_atom": 43, "magnetic_order": "none"}, "notes_on_the_results": {"notes": ["The band edges are HSE06's, by our DFT code, 4.8 eV apart. Aligned by the mean electrostatic potential, HSE06's valence-band top lies 0.38 eV below r²SCAN's, and its conduction-band bottom 0.28 eV above r²SCAN's, whose gap is 4.15 eV with the supercell's settings. Unless it is said below, a deep level stays put while those edges move, so its depth changes by that edge's shift.", "The defect's levels aren't settled, since at a charge of +1 the whole cell rearranged. Started from the same rearrangement, the perfect supercell gains nothing that matters in PBEsol, so the rearrangement is the defect's own, and reaches too far for this cell.", "The study goes on without counting those runs of the defect, so none of the numbers below is settled. As the Fermi level rises through the gap, the defect's charge goes from 0 to −1. (0/−1) lies 1.59 eV above the valence-band top and 3.22 eV below the conduction-band bottom: its hole traps itself on a single In (one with 7 F neighbours). That comes from the closed shell's own orbital, counted from the band edge, which avoids the self-interaction that spreads such a carrier. This level moves with that edge, so HSE06's shift is no part of its depth. A missing state could only deepen the acceptor level.", "At a charge of −1, it has 12 F at 2.79 to 3.10 Å, where Ba had 12 F at 2.76 to 3.03 Å. At a charge of 0 the defect has the trapped hole. 65% of its orbital is on one In. The In's 7 bonds to F, of 2.63 to 2.88 Å, change by between −0.39 and +0.09 Å. The In moves 0.41 Å relative to those neighbours.", "Formation energy, not settled: −0.78 eV with the Fermi level in mid-gap (0.04 eV at the valence-band top and −3.18 eV at the conduction-band bottom), under the conditions of growth that favour the defect most, with chemical potentials, counted from the elements at 0 K, of −2.79 eV for K and −5.57 eV for Ba, in equilibrium with elemental In, solid InF₂ from Alexandria, solid BaGaF₅ from the Materials Project, solid InGaF₆ from Alexandria and solid KIn₂F₇ from the Materials Project. Where the energy is below zero, the defect would form until it had moved the Fermi level. These energies put the crystal 43 meV per atom above its competing phases of other formulas, so it is taken as level with them, which narrows the chemical potentials' range or fixes them.", "At a charge of 0 the defect can capture an electron from the conduction-band bottom, which frees 3.22 eV. Its luminescence isn't settled, since its levels aren't, so these numbers are only for information. The atoms then move, by 5.2 amu^½ Å in mass-weighted distance, and give 1.60 eV to phonons, so the emission peaks at 1.62 eV. Of that relaxation, 0.56 eV is the correction for the cell's size, mostly for the ions' polarisation beyond it. The motion and its forces are only those within the cell. By the forces that set off that motion, the phonons' mean energy is 37 meV, and so the Huang–Rhys factor is 43. That makes the band 0.58 eV wide at half its height in the cold, and 0.73 eV at 300 K. The two states' parabolas cross 0.41 eV up, which is the classical barrier to capture without light. Any error in HSE06's gap passes into these energies.", "At a charge of +1 at least one starting structure didn't settle, or rearranged the whole cell, and is left out.", "These further numbers aren't settled. A state at a charge of +1 isn't counted, since the whole cell rearranged. If it is counted, then by r²SCAN's own states, at +1, 0 and −1, without the trapped one, (+1/−1) lies 0.92 eV above the valence-band top."]}, "run_times": {"this_property": ["Our DFT code, r²SCAN single point (9 atoms, 80 k-points): 8 s on 4 vCPUs (Intel Xeon).", "Our DFT code, HSE06 single point (9 atoms, 48 k-points): 15 s on 16 vCPUs (Intel Xeon).", "Our DFT code, r²SCAN single point with band energies (9 atoms, 150 k-points, bands at 4 k-points): 9 s on 4 vCPUs (Intel Xeon).", "Our DFT code, r²SCAN DFPT Γ-point phonons, permittivity and Born charges with their ground state (9 atoms, 80 k-points, further k-points of its own for the field's response): 34 s on 16 vCPUs (Intel Xeon).", "pydefect, finite-size charge corrections, 17 runs: 1 to 3 s each on 4 vCPUs, summing to 36 s.", "Its runs, timed or not, include those on the perfect crystal, and any on an element, but not those behind its hull of competing phases."]}}